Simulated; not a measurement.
{"formula": "Mg3ZnO4", "space_group": "P4/mmm", "property": "orbital make-up of the electronic states", "method": {"name": "r²SCAN, with Löwdin's projections of the states", "program": "our DFT code", "known_error": "In our tests on 61 crystals, our DFT code and VASP agreed within 0.05 eV on a centre and 1 point on a share nine times in ten, but another choice of orbitals often changes a share by 10 to 60% of itself, and typically moves a centre by 0.1 eV, or by 0.3 for an early metal's d and 0.7 for a metal's p."}, "notes": ["Our DFT code projects the states on free atoms' orbitals, made orthogonal by Löwdin's method, and our own script averages over energy, so counts and shares are approximate.", "A shell's centre is the mean energy of the middle 80% of its filled states, over all its element's atoms, and its marks are the means around their 10% and 90% points. Its count includes its share of the bonds, so a formally empty shell has one too.", "What a shell has below the lowest energy that is counted, as in the 2s bands of N, O and F, is left out, so its count can be short.", "In our tests against measurement (in arXiv:1505.05245 and arXiv:2007.11150), r²SCAN put the d states of Zn and Cd 1.6 to 3.2 eV too high.", "Energies are from the valence-band top, and states are counted down to −12 eV, or −17 for Zn 3d. A shell may have gaps between its marks, so its centre is a mean and needn't be a level. Weight in a distant band can pull a mark far out, and the centre too.", "The shares of the highest filled and the lowest empty state are means over any states that are degenerate with them. Those within 0.3 eV can differ, since a flatter band nearby can outweigh that state.", "The remaining notes are on the crystal's structure and ground state.", "The gap in r²SCAN is typically 20 to 30% too narrow, by our tests."], "caution": "Some of these results are doubtful; see the notes after them.", "structure": {"cell": {"a": 2.987, "c": 8.439}, "sites": [["Mg", "1a", 0, 0, 0], ["Mg", "2h", 0.5, 0.5, 0.2505], ["Zn", "1b", 0, 0, 0.5], ["O", "1c", 0.5, 0.5, 0], ["O", "1d", 0.5, 0.5, 0.5], ["O", "2g", 0, 0, 0.2476]], "relaxed_in": "r²SCAN", "starting_structure": "a calculated one from the Alexandria database"}, "values": {"filled_shells": {"Zn 3d": {"electrons_per_atom": 9.9, "centre_eV": -4.86, "lower_mark_eV": -5.9, "upper_mark_eV": -2.7}, "O 2p": {"electrons_per_atom": 5.5, "centre_eV": -2.83, "lower_mark_eV": -5.3, "upper_mark_eV": -1.2}}, "shares_within_0.3_eV_of_the_valence_band_top_percent": {"O 2p": 76, "Zn 3d": 23, "the rest": 2}, "shares_within_0.3_eV_of_the_conduction_band_bottom_percent": {"O 2p": 9, "the rest": 91}, "shares_of_the_highest_filled_state_percent": {"O 2p": 76, "Zn 3d": 23, "the rest": 1}, "shares_of_the_lowest_empty_state_percent": {"O 2p": 5, "the rest": 95}}, "ground_state": {"method": "r²SCAN", "program": "our DFT code", "energy_above_hull_meV_per_atom": 24, "magnetic_order": "none"}, "notes_on_the_results": {"notes": ["The rest of the states lies in shells that aren't named, such as most elements' outer s, or in no orbital, as between the atoms. At the conduction-band bottom it is so large that the named shells are a poor description. Most metals' empty p shells aren't projected on, so their neighbours' counts and shares take in part of that weight."]}, "run_times": {"this_property": ["Our DFT code, r²SCAN single point with density of states (8 atoms, 243 k-points, 2,527-point k-mesh for the density of states): 10 s on 4 vCPUs (AMD EPYC)."]}}